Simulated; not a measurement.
{"formula": "Li2EuGeS4", "space_group": "I-42m", "property": "relaxed structure and ground state", "method": {"name": "rVV10", "program": "VASP 6.6.1", "in_general": "The crystal is relaxed with density functional theory in VASP, a plane-wave PAW code, using rVV10, a nonlocal van der Waals functional, with spin. DFT starts from a learned potential's guess (PET-MAD or PET-OMat) where that lies near the starting structure, and from the starting structure too where the guess goes far. A few collinear magnetic orders are tried wherever a moment survives, and the relaxation keeps the starting symmetry unless such an order lowers it. All this is at 0 K, for perfectly ordered crystals, without zero-point energy, spin–orbit coupling or a Hubbard U. VASP gives the energies, forces and stresses, and our own optimiser moves the atoms and the cell, with the stress corrected for the finite cutoff.", "caveats": ["The ground state's runs didn't search the filling of the open d or f shell, so a state of lower energy, perhaps with a gap, may have been missed."]}, "caution": "Some of these results are doubtful; see the notes after them.", "structure": {"cell": {"a": 6.551, "c": 7.702}, "sites": [["Li", "4d", 0, 0.5, 0.25], ["Eu", "2a", 0, 0, 0], ["Ge", "2b", 0, 0, 0.5], ["S", "8i", 0.2011, 0.2011, 0.3329]], "relaxed_in": "rVV10", "starting_structure": "a measured one from the Crystallography Open Database", "before_relaxation": {"space_group": "I-42m", "cell": {"a": 6.545, "c": 7.696}, "sites": [["Li", "4d", 0, 0.5, 0.25], ["Eu", "2a", 0, 0, 0], ["Ge", "2b", 0, 0, 0.5], ["S", "8i", 0.1964, 0.1964, 0.3364]]}}, "values": {"volume_Å3_per_atom": 20.66, "density_g_per_cm3": 3.68, "formation_energy_eV_per_atom": -1.305, "band_gap_eV": 0.0, "magnetic_order": "ferromagnetic", "net_spin_moment_μB_per_formula_unit": 6.99, "largest_atomic_spin_moment_μB": 6.76}, "measured": ["Measured at an unlisted temperature: a = 6.545 Å and c = 7.696 Å (Aitken et al., Chemistry of Materials, 2001; COD 4000111). The relaxed volume is 0.3% larger. In the measured cell, the relaxed fractional coordinates put every atom within 0.06 Å of its measured place."], "notes_on_the_results": {"notes": ["Relaxed Li₂EuGeS₄: space group I-42m, 8 atoms in the primitive cell, 20.66 Å³ per atom, 3.68 g/cm³", "Neighbours: Li has 4 S at 2.44 Å [LiS₄, with angles of 94 and 150°]. Eu has 8 S (4 at 3.05 and 4 at 3.17 Å) [EuS₈ triangular dodecahedron]. Ge has 4 S at 2.26 Å [GeS₄ tetrahedron]. S has 1 Ge at 2.26 Å, 2 Li at 2.44 Å and 2 Eu at 3.05 and 3.17 Å. The shortest Li–Eu distance is 3.80 Å, Li–Ge 3.80 Å, Li–Li 3.85 Å and Eu–Ge 3.85 Å.", "Formation energy: −1.305 eV per atom, from bcc Li (space group Im-3m), bcc Eu (space group Im-3m, antiferromagnetic in rVV10), Ge (space group Fd-3m) and orthorhombic S₈ (space group Fddd).", "Magnetism: undecided, since the lowest states are too close to rank with confidence. One has opposed spins and no net moment, and the results here are for another, which is ferromagnetic, with a net moment of 6.99 μB per formula unit (μ₀M = 0.493 T). The pairs that S bridges at over 140° are Eu–S–Eu at 6.02 Å (151°). The moments within atomic spheres, whose radii are about 0.4 of each atom's shortest bond and so grow with it, are Eu 6.76 μB.", "No state is clearly lower than this one, of those found from six collinear starts. On the structure relaxed from parallel spins, rougher runs with fewer k-points give the states these energies in meV per Eu, by the share of Eu–Eu pairs that are opposed: half at 6.02 Å and half at 6.55 Å, −2.5; half at 6.02 Å and all at 6.55 Å, −1.4; all at 6.02 Å and none at 6.55 Å, −0.7; parallel, 0. With the full k-points, and relaxed only where that promised a gain, the best other state lies 3.1 meV per Eu lower. That is within these runs' error, and here parallel spins are shown.", "Band gap (rVV10): none, as the valence and conduction bands overlap, by at least 0.13 eV. The density of states at the Fermi level, averaged over about 0.1 eV, is 0.15 per eV per atom. Its spin polarisation is 80%, in favour of the majority spin. It isn't a half-metal: the majority spin has a gap of 0.09 eV, but the Fermi level lies 0.05 eV above it. But rVV10 puts europium's filled 4f states too high, which often closes a gap, and makes what is said of the two spins unreliable. The electrons here nearly fill whole bands, so the real crystal may well be a semiconductor."], "on_the_method": {"caveats": ["The density of states at the Fermi level, averaged over about 0.1 eV, is 0.15 per eV per atom. Its spin polarisation is 80%, in favour of the majority spin. It isn't a half-metal: the majority spin has a gap of 0.09 eV, but the Fermi level lies 0.05 eV above it. But rVV10 puts europium's filled 4f states too high, which often closes a gap, and makes what is said of the two spins unreliable."]}}, "run_times": {"this_calculation": ["The learned potential PET-OMat, first guess at the structure, which DFT may not use (8 atoms): 9 s on 4 vCPUs (Intel Xeon).", "VASP, rVV10 single point, 9 runs (8 atoms, spin-polarised): from 41 s (3×3×3 k-mesh, light settings) to 2.9 min (360 k-points) on 16 vCPUs, summing to 12 min.", "VASP, rVV10 single point, 4 runs (16 atoms, spin-polarised): from 71 s (72 k-points, light settings) to 5.5 min (180 k-points) on 32 vCPUs, summing to 11 min.", "The learned potential PET-OMat, finite-difference Hessian to precondition DFT's relaxation (8 atoms): 9 s on 4 vCPUs (Intel Xeon).", "VASP, rVV10 relaxation (8 atoms, 75 k-points, spin-polarised, 4 steps): 3.5 min on 16 vCPUs (AMD EPYC).", "VASP, rVV10 single point with band energies (8 atoms, 360 k-points, bands at 334 k-points, spin-polarised): 7.6 min on 16 vCPUs (AMD EPYC).", "Together these used 12 vCPU-hours."]}}